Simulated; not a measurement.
{"molecule": "SiH2Me2", "what": "The cross section and rate for the ionisation of dimethylsilane by electrons, with its polarisability, in the gas", "formula": "C2H8Si", "ligands": {"Me": "methyl"}, "about": "Each species is calculated as one molecule in vacuum, in its lowest form found. Molecules are chosen to fill series, and some have never been made.", "series": ["The ions of MH2Me2, in the gas", "The ions of SiMe2X2, in the gas", "The ions of SiH2X2, in the gas", "The ions of SiHₙMe2, in the gas", "The ions of SiH₄₋ₙMeₙ, in the gas", "The ions of SiH2Meₙ, in the gas"], "method": {"structure": "The lowest form found of the neutral, a singlet, from starts that the learned potential OrbMol-v2 proposed. It was relaxed in ωB97X-D3(BJ), in PySCF.", "cross_section": "The binary-encounter-Bethe (BEB) model of Kim and Rudd (Phys. Rev. A 50, 3954), a formula with no fitted constant, on the binding and kinetic energies of Hartree–Fock orbitals from PySCF 2.15.1. Those are in def2-TZVP. The level with the largest share (98%) of the orbital that ωB97X-D3(BJ)'s ion lacks is moved to ωB97M-V's vertical ionisation energy, as is any that lies above that, and the others keep Hartree–Fock's energies, which are often too deep. The rates depend strongly on those levels, so they're rougher than the peak. It's the total over all the ions that a collision gives, but leaves out excitation followed by autoionisation. Orbitals of like energies are listed together. Atoms beyond Ne have that basis uncontracted, and SBKJC core potentials, after Huo and Kim (Chem. Phys. Lett. 319, 576). Ionisation from those cores is left out.", "on_G₀W₀'s_levels": "The same sum, on ωB97X-D3(BJ)'s orbitals in that basis, with their binding energies from PySCF's G₀W₀ (density-fitted, by analytic continuation), and with no level moved. Each estimates a band of the photoelectron spectrum, without spin–orbit coupling, though beyond about 20 eV a real band often breaks up into satellites. Levels that DFT puts deeper than 40 eV only keep DFT's energies, and are marked so. A level's make-up is Löwdin's, in the free atoms' orbitals.", "dipole_and_polarisability": "ωB97M-V without its VV10 term, in PySCF, with all electrons in x2c-TZVPPall and diffuse functions. The polarisability is the electronic part alone, from the dipole in small static fields."}, "checks_against_measurements": ["On 13 measured peak cross sections of main-group molecules (etchants, CO2 and halides of Si, Ga, Ge and Sn), BEB on Hartree–Fock's levels is off by a mean of 1.54 Å² (20.6%), and it misses the limits that were set beforehand (20% in values, 50% in their differences, and 85% of those with the right sign). Its mean signed error is -9.8%, and its largest is 3.71 Å². Its differences between related molecules are 38% off, and 10 of the 11 that are clearly not zero have the right sign. On those 13, BEB on G₀W₀'s levels is off by 22.7%, and misses the limits too. On 7 more (alcohols, oxides of nitrogen and C2H2), which are too few to judge, the two are off by 12.5% and 20.6%, or 16.1% and 19.5% with a rough value for SiMe4.", "The rates, and the cross sections away from the peak, aren't checked.", "On 240 measured photoelectron bands up to 20 eV, of 50 small closed-shell molecules with no metal (matched in order), G₀W₀ is off by a mean of 0.24 eV (1.6%) and at most 1.0 eV, which passes the limit of 3% that was set beforehand. On 58 measured first bands of closed shells, many with heavy atoms, G₀W₀ is off by a mean of 0.15 eV (1.3%) and at most 0.5 eV, which passes the limit of 3% that was set beforehand. Radicals' aren't checked.", "On 16 measured polarisabilities (of hydrides, halides, three metallocenes and OsO4), ωB97M-V is off by a mean of 0.31 Å³ (3.6%), which passes the limit of 6% that was set beforehand, as do its trends. It had no case like this one, so this counts as unchecked."], "vertical_ionisation_energy_eV": {"ωB97M-V": 11.11, "PBE0-D3(BJ)": 10.91, "r²SCAN-D4": 10.8, "B2GP-PLYP-D3(BJ)": 11.08, "CCSD(T)": 11.23}, "Hartree–Fock_orbitals_[binding_eV,kinetic_eV,electrons]": [[12.0, 27.8, 2, "moved to the ionisation energy"], [12.2, 22.8, 2], [12.4, 17.2, 2], [14.8, 25.8, 4], [15.5, 23.2, 4], [18.2, 14.5, 2], [25.2, 33.2, 2], [26.1, 29.5, 2], [304.8, 435.9, 4]], "BEB_cross_section_Å²": {"12 eV": 0.0977, "15 eV": 1.01, "20 eV": 3.42, "30 eV": 6.83, "50 eV": 9.41, "70 eV": 9.81, "100 eV": 9.38, "200 eV": 7.22, "500 eV": 4.12, "1000 eV": 2.47}, "its_peak": {"eV": 69, "Å²": 9.81}, "BEB_rate_coefficient_for_Maxwellian_electrons_m³_per_s": {"kT = 2 eV": {"value": 1.5e-16, "with_the_methods'_highest_and_lowest_ionisation_energies": [1.4e-16, 1.6e-16]}, "kT = 3 eV": {"value": 1.5e-15, "with_the_methods'_highest_and_lowest_ionisation_energies": [1.5e-15, 1.6e-15]}, "kT = 5 eV": {"value": 1.2e-14, "with_the_methods'_highest_and_lowest_ionisation_energies": [1.1e-14, 1.2e-14]}, "kT = 10 eV": {"value": 6.6e-14, "with_the_methods'_highest_and_lowest_ionisation_energies": [6.6e-14, 6.7e-14]}}, "on_G₀W₀'s_levels": {"G₀W₀_levels_[binding_eV,kinetic_eV,electrons,make-up]": [[11.4, 28.3, 2, "69% C 2p"], [11.7, 23.2, 2, "39% C 2p, 35% H 1s"], [11.9, 17.6, 2, "63% H 1s, 28% Si 3p"], [14.2, 26.3, 4, "59% C 2p, 37% H 1s"], [14.7, 23.3, 4, "55% C 2p, 34% H 1s"], [17.0, 15.1, 2, "34% H 1s, 33% Si 3s"], [22.4, 34.1, 2, "52% C 2s, 38% H 1s"], [23.0, 29.6, 2, "49% C 2s, 35% H 1s"], [279.0, 435.5, 4, "99% C 1s", "DFT's"]], "BEB_cross_section_Å²": {"12 eV": 0.106, "15 eV": 1.23, "20 eV": 3.92, "30 eV": 7.59, "50 eV": 10.2, "70 eV": 10.6, "100 eV": 10.1, "200 eV": 7.68, "500 eV": 4.37, "1000 eV": 2.61}, "its_peak": {"eV": 67, "Å²": 10.6}, "BEB_rate_coefficient_for_Maxwellian_electrons_m³_per_s": {"kT = 2 eV": 1.7e-16, "kT = 3 eV": 1.8e-15, "kT = 5 eV": 1.3e-14, "kT = 10 eV": 7.4e-14}, "agreement": "Its first level, at 11.40 eV, is 3% above ωB97M-V's vertical ionisation energy. Its peak is 8% above that on Hartree–Fock's levels, and its rate at kT = 3 eV is 16% above theirs."}, "in_ωB97M-V": {"dipole_moment_D": 0.77, "mean_polarisability_Å³": 8.13}, "atoms_in_ωB97X-D3(BJ)_Å": "Si 0.000 0.000 0.000; H 0.495 -1.392 -0.185; H -1.255 0.137 -0.790; C -0.366 0.299 1.813; H 0.539 0.184 2.416; H -1.112 -0.407 2.185; H -0.750 1.311 1.970; C 1.278 1.210 -0.641; H 0.927 2.240 -0.533; H 1.491 1.034 -1.698; H 2.216 1.113 -0.087", "run_times": ["ωB97X-D3(BJ) relaxations of a neutral species, with its vibrations, and its single points in four functionals and with spin–orbit coupling, and its ions at that structure, its Hartree–Fock orbitals and its dipole in small fields, in PySCF (11 atoms): 401 s on 4 vCPUs (AMD EPYC).", "ωB97X-D3(BJ) single points of a neutral and its cation, with the neutral's Hartree–Fock orbitals and G0W0 levels, in PySCF (11 atoms): 33 s on 4 vCPUs (Intel Xeon)."]}